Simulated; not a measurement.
{"material": "amorphous SiO₂/largely crystalline HfO₂ with an oxide layer of 75% Pm and 25% Lu", "family": "dipole layers between amorphous silica and largely crystalline hafnia", "design": {"dopant": "Pm", "codopant": "Lu", "share": 25}, "added_cations_1e14_per_cm2": {"Lu": 1.81, "Pm": 5.44}, "method": "Learned potentials made this structure. NEP89 quenched the two films, and PET-MAD relaxed them, and then, with every mass set to 25 u, melted the middle of the stack at 5000 K, held it at 3200 K for 4.5 ps, cooled it to 1400 K in 9 ps and then to 100 K, and relaxed it. r²SCAN in our DFT code at 500 eV (PAW, Γ point, dipole correction) then relaxed it for up to 12 steps, towards 0.12 eV/Å. Atoms tagged 0 stayed where the potentials put them, and those tagged 2 moved as one body. The undoped stacks' and crystalline oxides' values were calculated beforehand in our DFT code, with the same PAW files. A threshold shift is the vacuum step of a blank, which is the same stack with a layer of HfO₂, less this stack's. The learned potential is poor for open 4f shells, so it melted La in place of Pm, and only the DFT relaxation tells the two apart. There Pm is trivalent, with its 4f electrons held in the core, so their levels are left out of the gap.", "check_against_measurements": "This method missed its check: for six elements, differences between mean shifts were 0.32 V off, where 0.25 was allowed and predicting no change gives 0.44. That supports a large change's direction, and not its size. The other quantities are unchecked. No measured shift was compared for Lu. No measured shift was compared for Pm.", "limits": "There is no silicon channel, gate metal or fixed charge, and the layer was put at the interface by hand. The potentials have no explicit long-range electrostatics. PET-MAD's energies favour large dipoles more than r²SCAN's do, so it probably exaggerates differences between layers. The slab's free faces can set its gap. The melt's height is fixed by an assumed volume for each oxide, which the added thickness mostly repeats.", "note": "This is one small glass. Its step scatters from glass to glass by 0.6 to 1.2 V, depending on the layer, so only the mean of many is a prediction. A state's shares are as our DFT code divides it among the atoms, and another division would give other shares.", "caution": "Some of these results are doubtful; see the notes after them.", "zero_of_the_shifts": "The blank only adds HfO₂ to HfO₂, which should shift nothing, yet its vacuum step lies 0.26 ± 0.05 V from that of the stack with no layer, for an unknown cause. So the zero of these shifts is unsure by about that much, and those from the blank were mostly more negative than the measured ones.", "threshold_shift_of_all_cells_V": {"mean": -0.465, "standard_error": 0.071, "cells": 128, "mean_from_the_stack_with_no_layer": -0.201}, "r2SCAN": {"vacuum_step_hafnia_less_silica_eV": 0.8, "slab_gap_eV": 3.26, "highest_filled_state_shares": {"O": 0.96, "Si": 0.0, "Hf": 0.04, "Pm": 0.0, "Lu": 0.0}, "lowest_empty_state_shares": {"O": 0.69, "Si": 0.22, "Hf": 0.02, "Pm": 0.07, "Lu": 0.01}, "threshold_shift_V": -1.798, "largest_force_left_eV_per_angstrom": 0.118, "dopants": {"Lu": {"effective_coordination_number": 4.55, "oxygen_bond_angstrom": 2.16, "share_of_its_oxygens_on_Si": 0.4, "share_of_its_oxygens_on_Hf": 0.8}, "Pm": {"effective_coordination_number": 5.22, "oxygen_bond_angstrom": 2.357, "share_of_its_oxygens_on_Si": 0.5, "share_of_its_oxygens_on_Hf": 0.54}}, "Si_O_Si_bridges": 39, "oxygens_on_one_Si": 18, "O_O_bonds": 0}, "structure_from_the_learned_potentials": {"cell_angstrom": [10.5, 10.5, 30.0], "elements": "O O Si Si Si Si O Si O O O Si O O O O O O O O Si Si Si Si O O O O O O O Si O O O O O O Si O Si O O O Si Si Si Si O O Si Si Si O O O Si O O O O O O Si Si Si O O O O O O Hf O O O Hf O Hf O O Hf Hf O Hf O O O O Hf O Hf Hf O O O O O O O O O O O O O O O O Hf O O Hf Hf O Hf O O O O Hf Hf Hf O Hf Hf Hf Hf O O O O O O Hf O O O O Hf Hf O O Hf Pm O Lu O O O O O Pm O Pm O Pm O Pm Lu O O O Pm", "tags": "01000011111001110101001001000010001001101101101111101111101100010011000011211122222122212221112211222121211111121222211212121221121122211211212111111111111111111111", "positions_angstrom": [[1.488, 1.186, 7.275], [3.6, 1.425, 10.199], [5.208, 3.607, 6.619], [2.001, 6.512, 8.84], [0.108, 1.765, 7.969], [2.524, 10.424, 7.049], [5.652, 1.879, 12.276], [0.433, 1.678, 17.192], [0.652, 1.718, 12.025], [5.987, 9.785, 12.866], [7.99, 1.261, 13.152], [10.142, 4.735, 8.269], [2.964, 9.984, 8.568], [9.862, 10.416, 10.322], [4.632, 9.508, 10.526], [5.178, 7.436, 12.028], [0.076, 7.246, 5.475], [0.53, 7.382, 12.387], [6.92, 10.474, 6.488], [6.177, 1.342, 17.417], [5.449, 0.636, 6.821], [6.545, 5.991, 6.761], [4.53, 5.919, 11.983], [3.738, 6.014, 6.484], [5.057, 3.62, 8.235], [6.763, 3.896, 10.16], [7.717, 6.801, 6.005], [5.443, 2.107, 6.142], [2.614, 6.814, 5.651], [1.752, 9.341, 6.117], [2.089, 6.96, 10.362], [5.653, 4.68, 9.299], [9.348, 0.839, 7.46], [1.266, 7.563, 7.844], [7.81, 5.794, 18.77], [9.539, 5.99, 7.449], [3.376, 6.123, 8.069], [3.467, 9.416, 13.004], [8.168, 2.893, 13.537], [9.103, 8.836, 6.59], [4.722, 9.051, 12.074], [0.575, 1.968, 9.512], [10.342, 3.314, 7.489], [7.263, 0.101, 10.877], [8.276, 3.74, 10.664], [9.23, 7.217, 6.405], [10.19, 1.412, 10.798], [7.785, 5.562, 17.152], [4.563, 5.226, 10.438], [9.213, 4.564, 9.621], [6.696, 0.674, 12.287], [4.172, 0.146, 9.446], [1.549, 6.308, 11.783], [8.232, 3.979, 12.289], [8.751, 7.677, 13.779], [10.315, 9.66, 13.411], [9.728, 8.329, 12.669], [7.96, 9.428, 8.685], [8.803, 2.22, 10.606], [8.781, 8.431, 11.279], [6.523, 4.466, 6.193], [3.907, 4.44, 6.056], [3.986, 0.092, 6.302], [8.417, 9.662, 10.256], [1.427, 7.761, 6.227], [8.323, 10.082, 7.258], [9.004, 6.386, 16.444], [5.315, 4.969, 13.0], [5.176, 6.732, 6.294], [1.083, 5.178, 8.88], [6.45, 5.825, 8.411], [5.37, 0.556, 8.441], [9.409, 4.306, 19.231], [0.322, 5.715, 18.699], [7.53, 4.314, 22.702], [1.197, 8.515, 19.438], [6.077, 10.074, 18.728], [1.557, 5.685, 15.648], [7.531, 8.094, 24.081], [0.536, 6.848, 22.5], [4.031, 4.319, 22.712], [5.781, 5.43, 22.986], [4.029, 8.097, 24.087], [9.346, 5.618, 20.853], [5.781, 0.186, 22.994], [0.531, 4.318, 22.712], [9.28, 1.548, 24.474], [4.865, 2.942, 19.588], [2.28, 1.553, 24.481], [4.03, 2.849, 24.105], [5.781, 1.55, 24.472], [9.792, 9.543, 19.098], [7.333, 6.891, 20.403], [1.519, 2.102, 16.055], [2.281, 9.246, 24.518], [2.28, 3.998, 24.525], [3.791, 4.903, 18.166], [2.907, 2.733, 13.109], [9.277, 3.994, 24.523], [0.533, 9.572, 22.702], [4.023, 1.6, 22.518], [4.542, 1.146, 14.933], [2.279, 6.803, 24.465], [3.635, 0.51, 18.628], [7.529, 1.596, 22.516], [9.197, 7.975, 20.129], [4.001, 3.983, 15.42], [6.328, 8.292, 19.608], [0.913, 0.478, 18.257], [4.79, 2.873, 13.895], [9.602, 3.022, 20.611], [4.019, 6.848, 22.501], [2.497, 9.415, 17.851], [0.532, 8.096, 24.086], [5.783, 9.242, 24.513], [2.281, 0.192, 22.999], [7.531, 9.568, 22.695], [2.179, 0.421, 20.932], [2.609, 9.861, 15.903], [4.029, 9.573, 22.702], [4.744, 9.508, 15.437], [0.53, 2.849, 24.106], [3.919, 4.657, 20.091], [9.282, 6.798, 24.453], [0.678, 1.808, 20.396], [9.281, 5.429, 22.985], [2.28, 5.436, 22.99], [3.907, 1.395, 20.451], [5.63, 0.296, 20.583], [5.784, 3.995, 24.524], [5.71, 5.56, 20.79], [2.428, 2.974, 20.282], [5.779, 6.801, 24.452], [0.532, 1.6, 22.519], [7.53, 2.847, 24.102], [2.234, 5.708, 20.811], [9.756, 0.29, 20.595], [9.279, 9.239, 24.511], [4.688, 9.178, 17.408], [0.589, 6.754, 17.015], [9.282, 0.186, 22.995], [8.286, 3.973, 17.367], [7.529, 6.842, 22.498], [0.58, 6.874, 20.437], [2.426, 3.109, 10.841], [6.716, 9.073, 15.412], [3.783, 5.998, 16.33], [9.45, 3.086, 14.469], [0.166, 2.85, 18.298], [4.542, 7.553, 14.983], [0.959, 4.817, 11.881], [6.387, 5.757, 16.393], [4.058, 2.517, 17.305], [8.049, 9.89, 18.143], [8.912, 9.41, 15.599], [6.88, 3.117, 14.551], [6.641, 6.825, 14.298], [2.484, 7.418, 17.39], [1.907, 0.369, 13.866], [7.735, 2.242, 16.395], [3.004, 6.09, 12.521], [9.563, 1.14, 16.467], [0.042, 8.686, 17.072], [1.143, 3.922, 14.309]]}, "structure_after_r2SCAN": {"cell_angstrom": [10.5, 10.5, 30.0], "elements": "O O Si Si Si Si O Si O O O Si O O O O O O O O Si Si Si Si O O O O O O O Si O O O O O O Si O Si O O O Si Si Si Si O O Si Si Si O O O Si O O O O O O Si Si Si O O O O O O Hf O O O Hf O Hf O O Hf Hf O Hf O O O O Hf O Hf Hf O O O O O O O O O O O O O O O O Hf O O Hf Hf O Hf O O O O Hf Hf Hf O Hf Hf Hf Hf O O O O O O Hf O O O O Hf Hf O O Hf Pm O Lu O O O O O Pm O Pm O Pm O Pm Lu O O O Pm", "tags": "01000011111001110101001001000010001001101101101111101111101100010011000011211122222122212221112211222121211111121222211212121221121122211211212111111111111111111111", "positions_angstrom": [[1.488, 1.186, 7.275], [3.601, 1.435, 10.165], [5.208, 3.607, 6.619], [2.001, 6.512, 8.84], [0.108, 1.765, 7.969], [2.524, 10.424, 7.049], [5.738, 1.888, 12.152], [0.454, 1.608, 16.834], [0.642, 1.746, 11.992], [6.024, 9.811, 12.819], [8.073, 1.264, 13.087], [10.142, 4.735, 8.269], [2.964, 9.984, 8.568], [9.908, 10.421, 10.261], [4.663, 9.497, 10.48], [5.262, 7.458, 11.955], [0.076, 7.246, 5.475], [0.564, 7.316, 12.403], [6.92, 10.474, 6.488], [6.136, 1.372, 17.183], [5.449, 0.636, 6.821], [6.545, 5.991, 6.761], [4.594, 5.947, 11.959], [3.738, 6.014, 6.484], [5.057, 3.62, 8.235], [6.763, 3.881, 10.125], [7.717, 6.801, 6.005], [5.443, 2.107, 6.142], [2.614, 6.814, 5.651], [1.752, 9.341, 6.117], [2.096, 6.971, 10.351], [5.653, 4.68, 9.299], [9.348, 0.839, 7.46], [1.266, 7.563, 7.844], [7.77, 5.747, 18.469], [9.539, 5.99, 7.449], [3.376, 6.123, 8.069], [3.524, 9.445, 12.947], [8.235, 2.91, 13.475], [9.103, 8.836, 6.59], [4.775, 9.058, 12.025], [0.587, 1.988, 9.503], [10.342, 3.314, 7.489], [7.336, 0.052, 10.859], [8.271, 3.724, 10.619], [9.23, 7.217, 6.405], [10.18, 1.414, 10.772], [7.728, 5.522, 16.862], [4.566, 5.23, 10.423], [9.209, 4.572, 9.602], [6.766, 0.683, 12.235], [4.172, 0.146, 9.446], [1.619, 6.295, 11.788], [8.266, 3.981, 12.221], [8.724, 7.738, 13.66], [10.386, 9.649, 13.307], [9.785, 8.308, 12.599], [7.96, 9.428, 8.685], [8.793, 2.202, 10.519], [8.908, 8.37, 11.165], [6.523, 4.466, 6.193], [3.907, 4.44, 6.056], [3.986, 0.092, 6.302], [8.48, 9.628, 10.228], [1.427, 7.761, 6.227], [8.323, 10.082, 7.258], [8.884, 6.42, 16.145], [5.419, 5.021, 12.957], [5.176, 6.732, 6.294], [1.083, 5.178, 8.88], [6.45, 5.825, 8.411], [5.37, 0.556, 8.441], [9.408, 4.305, 18.877], [0.314, 5.706, 18.336], [7.535, 4.331, 22.352], [1.196, 8.52, 19.128], [6.089, 10.063, 18.399], [1.498, 5.667, 15.306], [7.536, 8.112, 23.731], [0.541, 6.866, 22.15], [4.036, 4.337, 22.362], [5.786, 5.448, 22.636], [4.034, 8.115, 23.737], [9.359, 5.616, 20.502], [5.786, 0.204, 22.644], [0.536, 4.336, 22.362], [9.286, 1.566, 24.124], [4.879, 2.958, 19.299], [2.285, 1.571, 24.131], [4.036, 2.867, 23.755], [5.786, 1.568, 24.122], [9.787, 9.534, 18.784], [7.344, 6.877, 20.076], [1.561, 1.989, 15.692], [2.286, 9.264, 24.168], [2.286, 4.016, 24.175], [3.798, 4.876, 17.85], [2.945, 2.653, 12.92], [9.282, 4.012, 24.173], [0.539, 9.59, 22.352], [4.028, 1.618, 22.168], [4.55, 1.155, 14.784], [2.284, 6.821, 24.115], [3.569, 0.621, 18.244], [7.534, 1.614, 22.166], [9.195, 7.964, 19.773], [3.859, 3.94, 15.17], [6.397, 8.288, 19.233], [0.911, 0.46, 17.944], [4.818, 2.846, 13.759], [9.622, 3.018, 20.234], [4.024, 6.866, 22.151], [2.482, 9.408, 17.589], [0.538, 8.114, 23.736], [5.788, 9.259, 24.163], [2.286, 0.209, 22.649], [7.536, 9.586, 22.345], [2.186, 0.411, 20.577], [2.584, 9.805, 15.639], [4.034, 9.591, 22.352], [4.716, 9.491, 15.205], [0.536, 2.866, 23.756], [3.928, 4.671, 19.782], [9.287, 6.816, 24.103], [0.692, 1.801, 20.064], [9.286, 5.447, 22.635], [2.285, 5.454, 22.64], [3.904, 1.396, 20.108], [5.61, 0.272, 20.215], [5.789, 4.013, 24.174], [5.705, 5.586, 20.448], [2.416, 2.974, 19.922], [5.784, 6.819, 24.102], [0.538, 1.618, 22.169], [7.536, 2.864, 23.752], [2.234, 5.715, 20.457], [9.751, 0.293, 20.258], [9.284, 9.257, 24.161], [4.622, 9.162, 17.189], [0.546, 6.747, 16.665], [9.287, 0.203, 22.645], [8.259, 3.955, 17.052], [7.534, 6.86, 22.148], [0.58, 6.858, 20.097], [2.35, 3.051, 10.81], [6.683, 9.041, 15.294], [3.72, 5.979, 16.034], [9.536, 3.159, 14.351], [0.117, 2.832, 17.844], [4.55, 7.541, 14.75], [1.081, 4.783, 11.85], [6.314, 5.686, 16.121], [4.127, 2.548, 17.086], [8.08, 9.979, 17.764], [8.885, 9.38, 15.409], [6.915, 3.066, 14.453], [6.658, 6.884, 14.227], [2.421, 7.393, 17.067], [1.914, 0.355, 13.752], [7.803, 2.121, 16.25], [3.081, 6.145, 12.502], [9.639, 1.009, 16.063], [0.001, 8.672, 16.769], [1.242, 3.812, 14.159]]}, "notes_on_the_results": {"known_limit": "Where our DFT code holds a lanthanide's 4f shell in the core, it uses pslibrary's PAW files with an added f projector. That projector was set by agreement with VASP, so a repeat in VASP isn't wholly independent. "}, "run_times": ["melt and quench of 2 cells with the learned potential PET-MAD, 64 runs (164 atoms): 3,929 to 6,379 s each on 4 vCPUs (AMD EPYC).", "r²SCAN relaxation in our DFT code, 128 runs (164 atoms): 197 to 1,053 s each on 16 vCPUs (AMD EPYC, Intel Xeon).", "HSE06 single point in our DFT code, 4 runs (164 atoms): 778 to 956 s each on 16 vCPUs (AMD EPYC, Intel Xeon)."]}